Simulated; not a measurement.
{"formula": "Ti6Ir7Al16", "space_group": "Fm-3m", "property": "surface energy and work function", "of": {"face": "(1 0 0)", "terminations": ["half a plane of Al, with 4 Al at 0.46 Å and Ti at 0.69 Å beneath it as cut", "half a plane of Al, with Ti4Ir3 at 1.45 Å beneath it as cut"]}, "method": {"name": "r²SCAN on a slab", "program": "dft", "known_error": "In our r²SCAN tests, work functions were 0.2 eV too low on average and up to 0.7 (37 faces of 16 crystals), and five elements' mean surface energies within 21% of measurement; compounds' are untested."}, "notes": ["The surface stress is rough: in our test on one face of a metal, it went from 0.8 to 1.9 N/m with the mesh and the thickness.", "The cut leaves half of one plane on each side, and a face that ends in a whole plane can have very different values.", "The cut breaks 19.2 Ti–Al (2.71 to 3.19 Å), 16.4 Al–Al (2.75 to 2.91 Å), 16.4 Ir–Al (2.47 to 2.65 Å), 5.5 Ti–Ir (3.14 Å) and 5.5 Ti–Ti (3.03 Å) bonds per nm², for the two new faces together.", "The slab's two sides differ, so its energy and stress are their means, and any pair of numbers is in the order of the terminations.", "The slab is bare and stoichiometric. A learned potential (PET-OMat) chose its cut and starting positions, from which r²SCAN relaxed it, with its middle held. A reconstruction may have been missed, and no other thickness was tried.", "The values leave out spin–orbit coupling."], "values": {"mean_surface_energy_J_per_m2": 2.17, "work_function_eV": [3.97, 4.17], "mean_tensile_surface_stress_averaged_over_directions_N_per_m": 2.0, "outer_atoms_move_out_from_slab_middle_A": [{"Al": -0.34}, {"Al": -0.26}]}, "structure": {"cell": {"a": 12.08}, "sites": [["Ti", "24e", 0.3226, 0, 0], ["Ir", "4a", 0, 0, 0], ["Ir", "24d", 0, 0.25, 0.25], ["Al", "32f", 0.1203, 0.1203, 0.1203], ["Al", "32f", 0.3417, 0.3417, 0.3417]], "relaxed_in": "r²SCAN", "starting_structure": "a calculated one from the Materials Project", "slab": {"atoms": 58, "thickness_A": 12.1, "surface_cell": {"a": 8.54, "b": 8.54, "gamma": 90.0}}}, "ground_state": {"method": "r²SCAN", "program": "dft", "energy_above_hull_meV_per_atom": 33, "magnetic_order": "none"}, "notes_on_the_results": {"notes": ["Another cut of this face gives 2.09 J/m², as the mean of its two sides."]}, "run_times": {"this_property": ["The learned potential PET-OMat, first guess at the structure, which DFT may not use (29 atoms): 10 s on 4 vCPUs (AMD EPYC).", "The learned potential PET-OMat, screening and relaxations of candidate slabs, 4 runs: from 80 s (at most 112 atoms, 1 face) to 3.8 min (at most 200 atoms, 3 faces) on 16 vCPUs (AMD EPYC), summing to 9.0 min.", "r²SCAN relaxation in a fixed cell, 5 runs (cell with vacuum): from 51 s (58 atoms, 25 k-points, 6 steps) to 3.2 min (87 atoms, 15 k-points, 9 steps) on 16 vCPUs (AMD EPYC), summing to 8.0 min.", "r²SCAN single point, 8 runs: from 49 s (29 atoms, 490 k-points) to 2.9 min (87 atoms, 35 k-points, cell with vacuum) on 16 vCPUs (AMD EPYC), summing to 11 min.", "Together these used 7.4 vCPU-hours.", "These runs were for 5 cuts of its faces together."]}}